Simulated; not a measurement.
{"formula": "GaTi2S4", "space_group": "Fd-3m", "property": "electric field gradients and quadrupole couplings", "method": {"name": "r²SCAN", "program": "dft", "known_error": "In our tests on 74 crystals, none a known magnet or with a U, 83 quadrupole couplings lay typically 10% from the measured ones, but small ones can be far off, and in four salts with nearly degenerate d orbitals Fe's Mössbauer splittings were mostly 1.6 to 3 times too large."}, "notes": ["The gradients are for atoms at rest. Vzz is the tensor's principal value of largest size. A coupling is the size of eQVzz/h, for the isotope's tabulated quadrupole moment Q (Stone, IAEA, INDC(NDS)-0833, 2021).", "The remaining notes are on the crystal's structure and ground state.", "Without a U, r²SCAN can turn an insulating sulfide or selenide with moments into a metal, as r²SCAN did GaV₄S₈ in our tests, though most such metals had no gap in HSE06 either.", "r²SCAN can give a metal moments that are too large, or that the real one lacks, and can choose the wrong order."], "caution": "Some of these results are doubtful; see the notes after them.", "structure": {"origin_choice": 2, "cell": {"a": 10.176}, "sites": [["Ga", "8a", 0.125, 0.125, 0.125], ["Ti", "16d", 0.5, 0.5, 0.5], ["S", "32e", 0.2552, 0.2552, 0.2552]], "relaxed_in": "r²SCAN", "starting_structure": "a calculated one from the Alexandria database"}, "values": {"sites": {"Ga": {"Vzz_1e21_V_per_m2": 0.55, "asymmetry": 0.0, "isotope": "69Ga", "quadrupole_coupling_size_MHz": 2.29, "highest_NQR_line_MHz": 1.14}, "Ti": {"Vzz_1e21_V_per_m2": -1.86, "asymmetry": 0.26, "Vzz_axis": "along ⟨111⟩", "isotope": "49Ti", "quadrupole_coupling_size_MHz": 11.1, "highest_NQR_line_MHz": 2.37}, "S": {"Vzz_1e21_V_per_m2": 8.64, "asymmetry": 0.0, "isotope": "33S", "quadrupole_coupling_size_MHz": 14.5, "highest_NQR_line_MHz": 7.25}}}, "ground_state": {"method": "r²SCAN", "program": "dft", "energy_above_hull_meV_per_atom": 54, "magnetic_order": "antiferromagnetic"}, "notes_on_the_results": {"notes": ["At Ga and S, a coarser mesh of k-points may change the gradient by up to a quarter, or by 0.04 × 10²¹ V/m² where it is small.", "The gradients are those of the magnetic state, whose order, uneven filling of the orbitals or slight distortion can give a site a gradient or an asymmetry that the structure's symmetry forbids. Where it makes a site's atoms differ, the largest is given. Vzz runs from −0.04 to +0.55 at Ga and from +8.18 to +8.64 at S. An NQR line leaves out the hyperfine field of that order, which would split it.", "The remaining notes are on the crystal's structure and ground state.", "In its magnetic order, a distortion shifts atoms by up to 0.06 Å, which is averaged out in the structure that is given."]}, "run_times": {"this_property": ["r²SCAN single point with electric field gradients, 2 runs (28 atoms, spin-polarised): 2.0 min (96 k-points) and 2.6 min (245 k-points) on 16 vCPUs (Intel Xeon)."]}}